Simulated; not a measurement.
{"formula": "Ni4CoFeS8", "space_group": "F-43m", "property": "relaxed structure and formation energy", "method": {"name": "r²SCAN", "program": "dft", "known_error": "On magnetic metals in our tests, it missed measured formation enthalpies by 0.08 eV per atom and volumes by 2% on average. Its competing phases and elements may have used any of our builds. Put on one zero, their energies agreed within 0.13 meV per atom in nine of ten, but about one magnetic run in fifty ended in another state."}, "notes": ["A learned potential took the relaxation's first steps, and DFT finished it. No distortion of lower symmetry was looked for, except any that an order of spins or orbitals brings, so the crystal may be unstable against one.", "The hull is built from a list of measured and predicted phases of these elements, in the same method. Most of those were relaxed by a learned potential and then loosely by DFT, which in a few left the potential's cell as it was.", "In our tests the cohesive energies of 22 transition metals missed by 0.4 eV per atom on average, and a compound carries its elements' errors in proportion.", "The states at the Fermi level are averaged over about 0.1 eV.", "A label such as S1 counts that element's sites, in the structure's order.", "Our list of phases has no other structure of this formula, so none was compared.", "The relaxed crystal is itself among the listed phases, one from the Materials Project.", "Without a U, r²SCAN can turn an insulating sulfide or selenide with moments into a metal, as r²SCAN did GaV₄S₈ in our tests, though most such metals had no gap in HSE06 either.", "r²SCAN can give a metal moments that are too large, or that the real one lacks, and can choose the wrong order."], "values": {"formation_energy_eV_per_atom": -0.498, "energy_above_hull_meV_per_atom": 25, "cohesive_energy_eV_per_atom": 4.19, "band_gap_eV": 0.0, "states_at_fermi_level_per_eV_per_atom": 0.58, "unenhanced_sommerfeld_coefficient_mJ_per_K2_per_mol_of_atoms": 1.36, "density_g_per_cm3": 4.59, "volume_Å3_per_atom": 15.65, "magnetic_order": "ferrimagnetic", "kind_of_order_is_decided_in_this_method": true, "net_moment_μB_per_formula_unit": 2.38, "dimensions_of_bonding": 3, "is_polar": false, "nearest_neighbours_Å": {"Co–S": 2.21, "Fe–S": 2.22, "Ni–S": 2.31}, "neighbours": {"Ni": "6 S (3 at 2.31 and 3 at 2.32 Å) [NiS₆ octahedron, angles 86 to 94°]", "Co": "4 S at 2.21 Å [CoS₄ tetrahedron]", "Fe": "4 S at 2.22 Å [FeS₄ tetrahedron]", "S1": "1 Fe at 2.22 Å and 3 Ni at 2.31 Å", "S2": "1 Co at 2.21 Å and 3 Ni at 2.32 Å"}, "shortest_distances_of_other_pairs_Å": {"Ni–Ni": 3.38, "Ni–Co": 3.97, "Ni–Fe": 3.97}, "lowest_mixture_of_other_formulas": [{"formula": "Ni2CoS4", "space_group": "Imma", "share_of_atoms": 0.5, "formation_energy_eV_per_atom": -0.526, "structure_is_from": "the Materials Project"}, {"formula": "Ni2FeS4", "space_group": "Fd-3m", "share_of_atoms": 0.5, "formation_energy_eV_per_atom": -0.521, "structure_is_from": "the Materials Project"}], "energy_above_that_mixture_meV_per_atom": 25}, "structure": {"cell": {"a": 9.57}, "sites": [["Ni", "16e", 0.6252, 0.6252, 0.6252], ["Co", "4a", 0, 0, 0], ["Fe", "4c", 0.25, 0.25, 0.25], ["S", "16e", 0.3838, 0.3838, 0.3838], ["S", "16e", 0.8669, 0.8669, 0.8669]], "relaxed_in": "r²SCAN", "before_relaxation": {"source": "a calculated one from the Alexandria database", "space_group": "F-43m", "cell": {"a": 9.383}, "sites": [["Ni", "16e", 0.6251, 0.6251, 0.6251], ["Co", "4a", 0, 0, 0], ["Fe", "4c", 0.25, 0.25, 0.25], ["S", "16e", 0.38, 0.38, 0.38], ["S", "16e", 0.8689, 0.8689, 0.8689]]}}, "notes_on_the_results": {"notes": ["Through its 6 S, Ni shares edges with 6 Ni, and corners with 3 Co and 3 Fe. Through its 4 S, Co shares corners with 12 Ni. Through its 4 S, Fe shares corners with 12 Ni.", "The formation energy is relative to ferromagnetic fcc Ni, ferromagnetic fcc Co (lower in r²SCAN than its usual form), ferromagnetic bcc Fe and orthorhombic S₈."]}, "run_times": {"relaxation_and_ground_state": ["The learned potential PET-OMat, first guess at the structure, which DFT may not use (14 atoms): 9 s on 4 vCPUs (AMD EPYC).", "r²SCAN single point (14 atoms, 4×4×4 k-mesh, spin-polarised): 2.1 min on 4 vCPUs (AMD EPYC).", "r²SCAN relaxation, 3 runs (spin-polarised): from 14 s (14 atoms, 6×6×6 k-mesh, 5 steps) to 22 s (28 atoms, 108 k-points, 5 steps) on 16 vCPUs (AMD EPYC), summing to 53 s.", "r²SCAN single point, 14 runs (14 atoms): from 10 s (6×6×6 k-mesh, light settings) to 48 s (5×5×5 k-mesh, spin-polarised, light settings) on 4 vCPUs (AMD EPYC), summing to 5.2 min.", "r²SCAN single point, 9 runs (spin-polarised): from 10 s (14 atoms, 6×6×6 k-mesh, light settings) to 75 s (28 atoms, 108 k-points, light settings) on 16 vCPUs (AMD EPYC), summing to 4.5 min.", "r²SCAN single point with band energies, 3 runs (14 atoms, 432 k-points, spin-polarised): from 12 s (bands at 19 k-points) to 16 s (bands at 45 k-points) on 16 vCPUs (AMD EPYC), summing to 43 s.", "Together these used 2.1 vCPU-hours."]}}